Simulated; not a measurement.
{"formula": "Y3Pd2PtSn3", "space_group": "P-62m", "property": "Mössbauer parameters", "of": {"nucleus": "119Sn"}, "method": {"name": "r²SCAN", "program": "dft", "known_error": "In our tests its isomer shifts missed 27 measured ones by 0.12 mm/s on average, and its splittings were typically a quarter off, and too large for tin(II)."}, "notes": ["The parameters are for atoms at rest. Velocities are for the γ ray of 23.87 keV. The splitting has the sign of eQVzz, for the excited level's tabulated quadrupole moment Q of −132 mb (Stone, IAEA, INDC(NDS)-0833, 2021).", "The isomer shift is against CaSnO₃ or SnO₂, from the density at the nucleus by a straight line that is fitted to the measured shifts of 27 sites. How well it ranks similar crystals hasn't been tested.", "Spin–orbit coupling is left out, which can move the gradients at and beside Pt and Sn. In our tests it moved some heavy elements' by next to nothing, and Bi's in Bi₂Se₃ by over half.", "Where the asymmetry is near 1, the signs and Vzz's axis say little."], "structure": {"cell": {"a": 7.504, "c": 4.008}, "sites": [["Y", "3f", 0.4033, 0, 0], ["Pd", "2d", "1/3", "2/3", 0.5], ["Pt", "1a", 0, 0, 0], ["Sn", "3g", 0.7411, 0, 0.5]], "relaxed_in": "r²SCAN", "starting_structure": "a calculated one from the Open Quantum Materials Database"}, "values": {"sites": {"Sn": {"isomer_shift_mm_per_s": 1.65, "quadrupole_splitting_mm_per_s": 0.79, "Vzz_1e21_V_per_m2": -8.32, "asymmetry": 0.97, "Vzz_axis": "at right angles to c"}}}, "ground_state": {"method": "r²SCAN", "program": "dft", "energy_above_hull_meV_per_atom": 13, "magnetic_order": "none"}, "notes_on_the_results": {"notes": ["By Löwdin's projections, Sn's valence shell holds 1.35 s and 3.03 p electrons, of which the p orbital along the axis of Vzz holds 1.09 electrons, and the two across it 0.97 each on average. These counts move charge from anions to cations, so they compare only between sites with like neighbours, and to about 0.03 electron. In our tests an imbalance of under 0.2 electron followed the gradient poorly. In a few test crystals an s electron was worth about +3.6 mm/s of shift, and a p electron −0.4."]}, "run_times": {"this_property": ["r²SCAN single point with electric field gradients (9 atoms, 2,420 k-points): 20 s on 16 vCPUs (AMD EPYC).", "r²SCAN single point with electric field gradients (9 atoms, 1,296 k-points): 34 s on 4 vCPUs (AMD EPYC).", "r²SCAN single point (9 atoms, 588 k-points): 40 s on 4 vCPUs (AMD EPYC).", "Together these used 10 vCPU-minutes."]}}